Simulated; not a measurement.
{"material": "Sc(0001) on LaScO₃(010) (orthorhombic perovskite structure)", "family": "metal films on oxides and halides", "design": {"metal": "Sc(0001)", "substrate": "LaScO3(010)"}, "interface": "Sc(0001) on LaScO₃(010) (orthorhombic perovskite structure)", "metal_structure": "hcp", "model": "A clean film on a clean face, at 0 K. It is strained to a common cell with at least six of its atoms to a layer, and never to a smaller one or a multiple of that, even where the two lattices match, so it usually meets the face at many different sites. The work of adhesion is the work to part them, or twice the metal's surface energy if that is less. The contact angle follows from it by the Young–Dupré equation.", "method": "r²SCAN+rVV10 with PAW at 450 eV, in the DFT code. The learned potential PET-MAD searched for the face's reconstruction and the film's placing, and DFT relaxed the lowest that it found, with the ceramic's lower half held and the film's outer layers rigid. There is no dipole correction. The ceramic's surface energy is that of the lowest reconstruction that PET-MAD found in short searches of the face's smallest cell and of larger ones, by r²SCAN+rVV10, with its own PAW datasets and a smooth cutoff centred on 540 eV. It was relaxed on the slab's top, and the underside's share was taken off, so that the value is for a slab with it on both faces. A longer search might lower it. Each material's crystal, the ceramic's surface energy, the metal's and an insulator's band edges were calculated once beforehand, and aren't among this design's timed runs. The crystals and edges are from the DFT code, and a surface energy whose method isn't given above is from the DFT code.", "check_against_measurements": {"summary": "The work of adhesion was compared with published wetting, mostly read at second hand (Harding 1970, Ogino 1973, Li 1992, Gladkikh 2015, and others). Nearly all is of liquid drops, whose works were divided by 0.78, the median ratio of the liquids' measured tensions to the calculated surface energies. On 46 pairs, changes were 0.73 J/m² off, against 0.84 for predicting none, but changes of substrate alone were no better than predicting none, and Fe, Co and Ni on silica came out about 1 J/m² too low. So the least change is supported only for a change of metal. A single contact angle, fitted to all pairs, does better, at 0.60. Pairs that reacted in the laboratory were left out, though some are allowed here, such as Ti on MgO. The angle was not scored, and the height and the barrier are unchecked. Three pairs that were found later, on Y₂O₃ and BaTiO₃, were missed by 0.4 to 0.6 J/m², and leave those figures nearly as they are. Only 16 of the listed crystals were compared, so the rest are unchecked, as are films of Sb, Bi and compounds.", "properties": {"work of adhesion": {"bar": "missed, with an error in a change of 0.73 J/m² where at most 0.45 was allowed, and 73% of signs right where 80% were needed", "least_change_taken_as_resolved": "0.8 J/m²"}}, "failed": {"a work of adhesion's change between two substrates": "an error in a change of 0.68 J/m², against a bar of 0.45 and 0.60 for predicting no change"}}, "warnings": ["This face is polar, so half of its outermost plane was moved to the slab's other side. A real one may be compensated otherwise."], "caution": "Some of these results are doubtful; see the notes after them.", "work_of_adhesion_J_per_m2": null, "work_to_part_J_per_m2": null, "work_to_part_before_sides_relax_J_per_m2": null, "work_to_part_by_PET_MAD_J_per_m2": null, "given_back_as_sides_relax_J_per_m2": null, "contact_angle_degrees": null, "metal_surface_energy_J_per_m2": 1.5, "ceramic_surface_energy_mean_of_both_faces_J_per_m2": 1.75, "first_layer_above_highest_ceramic_atom_angstrom": 1.19, "first_layer_to_nearest_ceramic_atom": {"Sc–Sc": {"least_angstrom": 2.87, "mean_angstrom": 3.25, "film_atoms": 10, "film_atoms_near_the_least": 6, "near_means_within_angstrom": 0.35}, "Sc–O": {"least_angstrom": 2.02, "mean_angstrom": 2.63, "film_atoms": 10, "film_atoms_near_the_least": 7, "near_means_within_angstrom": 0.35}, "Sc–La": {"least_angstrom": 3.3, "mean_angstrom": 3.8, "film_atoms": 10, "film_atoms_near_the_least": 6, "near_means_within_angstrom": 0.35}}, "in_the_top_angstrom_of_a_cell_of_the_bare_face": "1 Sc and 2 O, for the reconstruction under the film", "area_angstrom2": 98.2, "film_principal_strains": [0.0241, 0.0048], "angle_as_laid_between_film_shortest_in_plane_bond_and_face_shortest_repeat_degrees": 0.0, "k_mesh": [5, 2, 1], "electron_barrier_with_HSE06_edges_eV": null, "ceramic_HSE06_gap_on_its_mesh_eV": 5.86, "barrier_range_over_the_middle_atoms_eV": null, "barrier_definition": "The bulk's HSE06 conduction edge, lined up on the electrostatic potential at the slab's middle atoms, less the slab's r²SCAN+rVV10 Fermi level. The range is the span of those atoms' line-ups. That span is between single sites of a thin, relaxed slab, and isn't the mean's error. In 173 test designs the innermost atoms alone moved the mean by at most about 0.25 eV.", "bulk_HSE06_and_r2SCAN_edges_seconds_on_16_CPUs": 309, "crystals": ["LaScO₃ is indexed in Pnma, with a = 5.776 Å, b = 8.071 Å, c = 5.665 Å, as DFT relaxed it. It started from the Crystallography Open Database's entry 1532823, which PET-MAD relaxed first."], "structure_relaxed_by_PET_MAD": {"cell_angstrom": [[0.0, 5.776, 0.0], [-16.994, 0.0, 0.0], [0.0, 0.0, 36.481]], "elements": ["Sc", "Sc", "Sc", "O", "O", "O", "O", "O", "O", "La", "La", "La", "La", "La", "La", "O", "O", "O", "O", "O", "O", "O", "O", "O", "O", "O", "O", "Sc", "Sc", "Sc", "Sc", "Sc", "Sc", "O", "O", "O", "O", "O", "O", "La", "La", "La", "La", "La", "La", "O", "O", "O", "O", "O", "O", "O", "O", "O", "O", "O", "O", "Sc", "Sc", "Sc", "Sc", "Sc", "Sc", "O", "O", "O", "O", "O", "O", "La", "La", "La", "La", "La", "La", "O", "O", "O", "O", "O", "O", "O", "O", "O", "O", "O", "O", "Sc", "Sc", "Sc", "Sc", "Sc", "Sc", "O", "O", "O", "O", "O", "O", "La", "La", "La", "La", "La", "La", "O", "O", "O", "O", "O", "O", "O", "O", "O", "O", "O", "O", "Sc", "Sc", "Sc", "Sc", "Sc", "Sc", "Sc", "Sc", "Sc", "Sc", "Sc", "Sc", "Sc", "Sc", "Sc", "Sc", "Sc", "Sc", "Sc", "Sc", "Sc", "Sc", "Sc", "Sc", "Sc", "Sc", "Sc", "Sc", "Sc", "Sc", "Sc", "Sc", "Sc", "Sc", "Sc", "Sc", "Sc", "Sc", "Sc", "Sc", "Sc", "Sc", "Sc"], "positions_angstrom": [[-8.589, 2.979, 5.5], [-2.924, 2.979, 5.5], [-14.254, 2.979, 5.5], [-9.936, 1.767, 5.837], [-4.271, 1.767, 5.837], [-15.6, 1.767, 5.837], [-9.547, 4.508, 5.894], [-3.883, 4.508, 5.894], [-15.212, 4.508, 5.894], [-8.633, 0.258, 7.429], [-2.969, 0.258, 7.429], [-14.298, 0.258, 7.429], [-11.15, 3.242, 7.424], [-5.485, 3.242, 7.424], [-16.814, 3.242, 7.424], [-7.783, 2.675, 7.278], [-2.118, 2.675, 7.278], [-13.447, 2.675, 7.278], [-6.37, 5.476, 7.501], [-0.705, 5.476, 7.501], [-12.034, 5.476, 7.501], [-9.67, 4.567, 9.017], [-4.006, 4.567, 9.017], [-15.335, 4.567, 9.017], [-10.138, 1.709, 8.992], [-4.473, 1.709, 8.992], [-15.802, 1.709, 8.992], [-8.462, 2.889, 9.463], [-2.798, 2.889, 9.463], [-14.127, 2.889, 9.463], [-11.384, 0.015, 9.402], [-5.719, 0.015, 9.402], [-0.055, 0.015, 9.402], [-7.339, 1.208, 9.883], [-1.674, 1.208, 9.883], [-13.004, 1.208, 9.883], [-6.839, 4.072, 9.923], [-1.174, 4.072, 9.923], [-12.503, 4.072, 9.923], [-8.449, 5.53, 11.47], [-2.785, 5.53, 11.47], [-14.114, 5.53, 11.47], [-5.719, 2.636, 11.471], [-0.055, 2.636, 11.471], [-11.384, 2.636, 11.471], [-9.04, 3.058, 11.447], [-3.376, 3.058, 11.447], [-14.705, 3.058, 11.447], [-10.779, 0.185, 11.461], [-5.114, 0.185, 11.461], [-16.444, 0.185, 11.461], [-6.822, 4.068, 13.063], [-1.158, 4.068, 13.063], [-12.487, 4.068, 13.063], [-7.339, 1.18, 13.063], [-1.675, 1.18, 13.063], [-13.004, 1.18, 13.063], [-11.329, 0.0, 13.481], [-5.665, 0.0, 13.481], [0.0, 0.0, 13.481], [-8.497, 2.888, 13.481], [-2.832, 2.888, 13.481], [-14.161, 2.888, 13.481], [-10.132, 1.66, 13.982], [-4.479, 1.658, 13.979], [-15.793, 1.663, 13.965], [-9.681, 4.55, 13.97], [-4.032, 4.545, 13.97], [-15.345, 4.553, 13.946], [-8.588, 0.239, 15.492], [-2.891, 0.234, 15.466], [-14.213, 0.241, 15.456], [-11.258, 3.122, 15.494], [-5.598, 3.112, 15.478], [-16.923, 3.135, 15.462], [-7.952, 2.696, 15.57], [-2.3, 2.692, 15.526], [-13.558, 2.68, 15.524], [-6.241, 5.568, 15.551], [-0.567, 5.6, 15.511], [-11.841, 5.585, 15.574], [-9.596, 4.66, 17.27], [-3.988, 4.613, 17.19], [-15.334, 4.592, 17.034], [-10.188, 1.742, 17.21], [-4.522, 1.708, 17.199], [-15.813, 1.724, 17.115], [-8.512, 2.893, 17.561], [-2.81, 2.891, 17.509], [-14.154, 2.917, 17.519], [-11.322, 5.794, 17.57], [-5.693, 5.772, 17.519], [-16.956, 5.797, 17.474], [-7.309, 1.24, 18.069], [-1.593, 1.259, 17.972], [-12.936, 1.252, 18.11], [-6.876, 4.12, 18.082], [-1.174, 4.134, 17.942], [-12.483, 4.13, 18.053], [-8.418, 5.522, 19.549], [-2.794, 5.576, 19.399], [-14.015, 5.484, 19.646], [-5.706, 2.628, 19.523], [0.05, 2.711, 19.435], [-11.51, 2.63, 19.606], [-9.08, 3.032, 19.689], [-3.39, 2.981, 19.584], [-14.748, 3.218, 19.453], [-10.764, 0.181, 19.725], [-5.162, 0.13, 19.61], [-16.38, 0.222, 19.565], [-6.968, 4.19, 21.552], [-1.351, 4.198, 20.913], [-12.666, 4.369, 21.506], [-6.97, 1.359, 21.559], [-1.669, 1.221, 21.43], [-12.818, 1.245, 21.515], [-11.1, 5.732, 21.768], [-5.434, 5.651, 21.598], [-0.104, 5.654, 21.393], [-16.596, 5.128, 24.188], [-16.189, 8.072, 23.386], [-19.752, 6.002, 23.101], [-19.792, 8.711, 21.542], [-24.953, 5.528, 23.137], [-22.82, 8.502, 23.006], [-26.912, 7.638, 24.142], [-25.571, 8.516, 21.626], [-30.876, 5.757, 23.016], [-29.574, 8.604, 22.822], [-18.885, 6.392, 25.928], [-17.427, 9.162, 26.082], [-22.338, 6.314, 25.426], [-20.58, 9.257, 25.366], [-25.484, 6.345, 26.132], [-24.192, 9.243, 25.689], [-29.33, 6.713, 25.717], [-27.589, 10.088, 25.292], [-15.429, 6.704, 26.049], [-30.975, 9.508, 25.615], [-17.25, 5.581, 28.388], [-15.551, 8.469, 28.388], [-20.649, 5.581, 28.388], [-18.95, 8.469, 28.388], [-24.048, 5.581, 28.388], [-22.348, 8.469, 28.388], [-27.446, 5.581, 28.388], [-25.747, 8.469, 28.388], [-30.845, 5.581, 28.388], [-29.146, 8.469, 28.388], [-18.95, 6.544, 30.981], [-17.25, 9.432, 30.981], [-22.348, 6.544, 30.981], [-20.649, 9.432, 30.981], [-25.747, 6.544, 30.981], [-24.048, 9.432, 30.981], [-29.146, 6.544, 30.981], [-27.446, 9.432, 30.981], [-15.551, 6.544, 30.981], [-30.845, 9.432, 30.981]]}, "structure_relaxed_by_DFT": {"cell_angstrom": [[0.0, 5.776, 0.0], [-16.994, 0.0, 0.0], [0.0, 0.0, 36.481]], "elements": ["Sc", "Sc", "Sc", "O", "O", "O", "O", "O", "O", "La", "La", "La", "La", "La", "La", "O", "O", "O", "O", "O", "O", "O", "O", "O", "O", "O", "O", "Sc", "Sc", "Sc", "Sc", "Sc", "Sc", "O", "O", "O", "O", "O", "O", "La", "La", "La", "La", "La", "La", "O", "O", "O", "O", "O", "O", "O", "O", "O", "O", "O", "O", "Sc", "Sc", "Sc", "Sc", "Sc", "Sc", "O", "O", "O", "O", "O", "O", "La", "La", "La", "La", "La", "La", "O", "O", "O", "O", "O", "O", "O", "O", "O", "O", "O", "O", "Sc", "Sc", "Sc", "Sc", "Sc", "Sc", "O", "O", "O", "O", "O", "O", "La", "La", "La", "La", "La", "La", "O", "O", "O", "O", "O", "O", "O", "O", "O", "O", "O", "O", "Sc", "Sc", "Sc", "Sc", "Sc", "Sc", "Sc", "Sc", "Sc", "Sc", "Sc", "Sc", "Sc", "Sc", "Sc", "Sc", "Sc", "Sc", "Sc", "Sc", "Sc", "Sc", "Sc", "Sc", "Sc", "Sc", "Sc", "Sc", "Sc", "Sc", "Sc", "Sc", "Sc", "Sc", "Sc", "Sc", "Sc", "Sc", "Sc", "Sc", "Sc", "Sc", "Sc"], "positions_angstrom": [[-8.589, 2.979, 5.5], [-2.924, 2.979, 5.5], [-14.254, 2.979, 5.5], [-9.936, 1.767, 5.837], [-4.271, 1.767, 5.837], [-15.6, 1.767, 5.837], [-9.547, 4.508, 5.894], [-3.883, 4.508, 5.894], [-15.212, 4.508, 5.894], [-8.633, 0.258, 7.429], [-2.969, 0.258, 7.429], [-14.298, 0.258, 7.429], [-11.15, 3.242, 7.424], [-5.485, 3.242, 7.424], [-16.814, 3.242, 7.424], [-7.783, 2.675, 7.278], [-2.118, 2.675, 7.278], [-13.447, 2.675, 7.278], [-6.37, 5.476, 7.501], [-0.705, 5.476, 7.501], [-12.034, 5.476, 7.501], [-9.67, 4.567, 9.017], [-4.006, 4.567, 9.017], [-15.335, 4.567, 9.017], [-10.138, 1.709, 8.992], [-4.473, 1.709, 8.992], [-15.802, 1.709, 8.992], [-8.462, 2.889, 9.463], [-2.798, 2.889, 9.463], [-14.127, 2.889, 9.463], [-11.384, 0.015, 9.402], [-5.719, 0.015, 9.402], [-0.055, 0.015, 9.402], [-7.339, 1.208, 9.883], [-1.674, 1.208, 9.883], [-13.004, 1.208, 9.883], [-6.839, 4.072, 9.923], [-1.174, 4.072, 9.923], [-12.503, 4.072, 9.923], [-8.449, 5.53, 11.47], [-2.785, 5.53, 11.47], [-14.114, 5.53, 11.47], [-5.719, 2.636, 11.471], [-0.055, 2.636, 11.471], [-11.384, 2.636, 11.471], [-9.04, 3.058, 11.447], [-3.376, 3.058, 11.447], [-14.705, 3.058, 11.447], [-10.779, 0.185, 11.461], [-5.114, 0.185, 11.461], [-16.444, 0.185, 11.461], [-6.822, 4.068, 13.063], [-1.158, 4.068, 13.063], [-12.487, 4.068, 13.063], [-7.339, 1.18, 13.063], [-1.675, 1.18, 13.063], [-13.004, 1.18, 13.063], [-11.329, 0.0, 13.481], [-5.665, 0.0, 13.481], [0.0, 0.0, 13.481], [-8.497, 2.888, 13.481], [-2.832, 2.888, 13.481], [-14.161, 2.888, 13.481], [-10.159, 1.7, 13.925], [-4.506, 1.698, 13.926], [-15.819, 1.7, 13.913], [-9.656, 4.587, 13.914], [-4.003, 4.583, 13.916], [-15.32, 4.588, 13.898], [-8.583, 0.252, 15.506], [-2.878, 0.243, 15.485], [-14.198, 0.248, 15.476], [-11.26, 3.142, 15.515], [-5.609, 3.118, 15.502], [-16.936, 3.14, 15.487], [-7.96, 2.706, 15.529], [-2.308, 2.7, 15.494], [-13.558, 2.693, 15.489], [-6.239, 5.577, 15.51], [-0.557, 5.615, 15.485], [-11.834, 5.599, 15.542], [-9.598, 4.635, 17.208], [-3.989, 4.593, 17.131], [-15.322, 4.579, 16.999], [-10.191, 1.726, 17.162], [-4.514, 1.681, 17.156], [-15.802, 1.703, 17.07], [-8.515, 2.872, 17.556], [-2.81, 2.878, 17.513], [-14.142, 2.894, 17.512], [-11.312, 5.775, 17.584], [-5.694, 5.747, 17.503], [-16.945, 5.774, 17.479], [-7.348, 1.171, 17.961], [-1.617, 1.201, 17.893], [-12.973, 1.185, 18.042], [-6.836, 4.044, 17.98], [-1.132, 4.067, 17.845], [-12.444, 4.063, 17.965], [-8.401, 5.493, 19.531], [-2.827, 5.574, 19.387], [-14.015, 5.453, 19.651], [-5.697, 2.59, 19.522], [0.06, 2.679, 19.433], [-11.502, 2.598, 19.605], [-9.045, 2.996, 19.631], [-3.396, 2.952, 19.527], [-14.73, 3.194, 19.416], [-10.757, 0.156, 19.658], [-5.221, 0.068, 19.554], [-16.393, 0.197, 19.528], [-6.958, 4.123, 21.501], [-1.368, 4.164, 20.755], [-12.609, 4.305, 21.367], [-6.98, 1.301, 21.489], [-1.661, 1.194, 21.364], [-12.814, 1.207, 21.436], [-11.073, 5.681, 21.744], [-5.446, 5.576, 21.561], [-0.136, 5.603, 21.361], [-16.517, 5.174, 24.127], [-16.139, 8.115, 23.296], [-19.789, 6.047, 23.047], [-19.778, 8.713, 21.52], [-24.918, 5.561, 23.044], [-22.841, 8.396, 22.959], [-26.996, 7.633, 24.048], [-25.567, 8.505, 21.58], [-30.837, 5.75, 22.938], [-29.645, 8.583, 22.733], [-18.884, 6.461, 25.849], [-17.476, 9.168, 25.928], [-22.305, 6.363, 25.374], [-20.643, 9.298, 25.326], [-25.477, 6.476, 26.005], [-24.191, 9.327, 25.622], [-29.348, 6.694, 25.64], [-27.503, 10.144, 25.148], [-15.405, 6.775, 25.964], [-30.942, 9.534, 25.555], [-17.262, 5.637, 28.28], [-15.563, 8.525, 28.28], [-20.661, 5.637, 28.28], [-18.962, 8.525, 28.28], [-24.06, 5.637, 28.28], [-22.361, 8.525, 28.28], [-27.459, 5.637, 28.28], [-25.759, 8.525, 28.28], [-30.857, 5.637, 28.28], [-29.158, 8.525, 28.28], [-18.962, 6.6, 30.872], [-17.262, 9.488, 30.872], [-22.361, 6.6, 30.872], [-20.661, 9.488, 30.872], [-25.759, 6.6, 30.872], [-24.06, 9.488, 30.872], [-29.158, 6.6, 30.872], [-27.459, 9.488, 30.872], [-15.563, 6.6, 30.872], [-30.858, 9.488, 30.872]]}, "notes_on_the_results": {"warnings": ["The first layer's atoms have moved sideways against one another by 0.9 Å in rms, so that layer has turned or rearranged under the rest of the film, and the results are for that structure.", "The first layer has been pulled out of shape. For 1 of its 10 Sc, the nearest atom of the film's other layers is 4.35 Å away, against 3.23 Å as it was laid. Parting the film just behind that layer wasn't calculated.", "The ceramic's top, from which the height is taken, is at its highest Sc, and 0.29 Å above the bare face's. Of the atoms in its outer 1 Å, 2 of 3 Sc have risen by 0.11 to 0.29 Å, 5 of 6 O have risen by 0.24 to 0.44 Å and 1 of 6 O has sunk by 0.31 Å. The rest have kept their heights within 0.1 Å.", "The film wasn't laid on the reconstruction whose surface energy is given, but on a costlier one. On the lower one its height, its structure and any barrier could differ a good deal.", "In every placing that PET-MAD tried, some atom left its layer, so this interface is not abrupt."], "why_null": "Values of work_of_adhesion_J_per_m2, work_to_part_J_per_m2, work_to_part_before_sides_relax_J_per_m2, work_to_part_by_PET_MAD_J_per_m2, given_back_as_sides_relax_J_per_m2, contact_angle_degrees, electron_barrier_with_HSE06_edges_eV and barrier_range_over_the_middle_atoms_eV that aren't known to be sound are left out."}, "run_times": ["search of a film's placings with PET-MAD (160 atoms): 180 s on 16 vCPUs (AMD EPYC).", "r²SCAN+rVV10 relaxation of a slab, 6 runs (40 to 160 atoms): 34 to 2,879 s each on 16 vCPUs (AMD EPYC, Intel Xeon).", "r²SCAN+rVV10 levels of a slab (160 atoms): 294 s on 16 vCPUs (AMD EPYC)."]}